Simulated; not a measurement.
{"formula": "Sr3(BH4)3(BO3)", "space_group": "Cmc2_1", "property": "refractive index and optical absorption", "method": {"name": "r²SCAN by independent particles, moved to HSE06's gap, without excitons, local fields, phonons or spin–orbit coupling", "program": "dft", "known_error": "In our tests on 54 crystals with direct gaps over 1.2 eV, it missed the refractive index measured below the gap by 3% on average, while Abbe numbers were about a quarter too high, and absorption near the edge was often only half the measured."}, "notes": ["The onsets share the error of HSE06's gap. In our tests on 19 crystals other than halides to which it gave over 6 eV, HSE06 missed the measured gap, mostly an edge of absorption, by 0.65 eV on average, and was usually too narrow.", "The remaining notes are on the crystal's structure and ground state.", "The gap in r²SCAN is typically 20 to 30% too narrow, by our tests."], "structure": {"cell": {"a": 9.384, "b": 8.397, "c": 12.416}, "sites": [["Sr", "4a", 0, 0.0679, 0], ["Sr", "8b", 0.2331, 0.2225, 0.2673], ["H", "4a", 0, 0.3632, 0.7953], ["H", "4a", 0, 0.407, 0.3294], ["H", "8b", 0.1041, 0.4868, 0.1979], ["H", "8b", 0.1249, 0.2325, 0.4575], ["H", "8b", 0.1682, 0.3279, 0.9771], ["H", "8b", 0.1904, 0.1249, 0.5912], ["H", "8b", 0.2403, 0.3518, 0.5608], ["B", "4a", 0, 0.0022, 0.2747], ["B", "4a", 0, 0.4971, 0.7556], ["B", "8b", 0.2233, 0.2205, 0.521], ["O", "4a", 0, 0.1159, 0.1943], ["O", "8b", 0.127, 0.0452, 0.8204]], "relaxed_in": "r²SCAN", "starting_structure": "a guess, made by putting other elements into another crystal's structure, and relaxing or resizing it with learned potentials"}, "values": {"refractive_index_at_long_wavelengths": 1.62, "electronic_permittivity": 2.62, "refractive_index_at_589_nm": 1.63, "refractive_index_at_589_nm_by_polarisation": {"along a": 1.64, "along b": 1.63, "along c": 1.63}, "birefringence_at_long_wavelengths": 0.015, "birefringence_at_589_nm": 0.016, "abbe_number": 54, "onset_of_direct_absorption_at_1_per_μm_eV": 7.01, "onset_above_band_gap_eV": 0.96, "onset_of_direct_absorption_at_10_per_μm_eV": 7.72, "direct_absorption_at_589_nm_per_μm": 0, "efficiency_of_an_ideal_solar_cell_0.5_μm_thick_by_direct_absorption_percent": 0.0}, "ground_state": {"method": "r²SCAN", "program": "dft", "energy_above_hull_meV_per_atom": 0, "magnetic_order": "none"}, "notes_on_the_results": {"notes": ["Every transition is moved up by 1.12 eV, which makes the least direct gap 6.05 eV, as in HSE06. That is also its band gap.", "The transition across r²SCAN's least direct gap, at Γ, is forbidden or nearly so: its Kane energy 2|p|²/m is under 0.01 eV. The first transition at that point whose mean Kane energy is 1 eV or more lies 1.64 eV higher.", "Direct absorption that is under 1 per μm, but can still matter in a thick piece, begins at the least direct gap of 6.05 eV.", "Some polarisation reaches 1 per μm at 6.97 eV, and at 7.14 eV all of them do, a spread of 0.17 eV. By axis, it is first reached at 7.12 eV along a, 7.14 eV along b and 6.97 eV along c. In between, the strongest absorption falls back to 1.8 per μm, at 7.13 eV.", "Up to 13 eV, the mean ε₂, smoothed by 0.1 eV, has peaks of 4.4 at 9.8 eV and 4.2 at 10.6 eV."]}, "run_times": {"this_property": ["HSE06 single point with band energies (44 atoms, 16 k-points, bands at 3 k-points): 44 s on 16 vCPUs (Intel Xeon).", "r²SCAN single point with independent-particle optics (44 atoms, 48 k-points, 24-point k-mesh for the optics, 216 bands, k·p interpolation between the k-points): 40 s on 16 vCPUs (AMD EPYC).", "r²SCAN single point with independent-particle optics (44 atoms, 48 k-points, 1 k-point for the optics, 105 empty bands): 21 s on 16 vCPUs (Intel Xeon).", "Together these used 28 vCPU-minutes."]}}